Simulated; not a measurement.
{"formula": "Ca4As2S", "space_group": "I-42d", "property": "Bader charges", "method": {"name": "r²SCAN, with Bader's analysis of the density", "program": "our DFT code", "known_error": "In our tests on over 100 crystals, our DFT code's and VASP's mean charges of an element differed by 0.01 e in the median, and by about 0.3 e at most, in perchlorates, where our DFT code's match a calculation with all the electrons."}, "notes": ["A Bader charge is not an oxidation state: in a salt it's usually smaller, and in an alloy it also counts how the atoms share the space.", "Our own script averages the atoms' charges, and gives any maximum of the density on a bond between two like atoms of a non-metal or metalloid to those atoms.", "The remaining notes are on the crystal's structure and ground state.", "The gap in r²SCAN is typically 20 to 30% too narrow, by our tests."], "values": {"mean_charges_e": {"Ca": 1.42, "As": -2.05, "S": -1.59}, "mean_basin_volumes_Å3": {"Ca": 14.4, "As": 40.0, "S": 34.3}}, "structure": {"cell": {"a": 8.803, "c": 8.877}, "sites": [["Ca", "16e", 0.0694, 0.1849, 0.3102], ["As", "8d", 0.3679, 0.25, 0.125], ["S", "4a", 0, 0, 0]], "relaxed_in": "r²SCAN", "starting_structure": "a calculated one from the Alexandria database"}, "ground_state": {"method": "r²SCAN", "program": "our DFT code", "energy_above_hull_meV_per_atom": 17, "magnetic_order": "none"}, "run_times": {"this_property": ["Our DFT code, r²SCAN single point with Bader charges (14 atoms, 5×5×5 k-mesh): 25 s on 4 vCPUs (AMD EPYC)."]}}